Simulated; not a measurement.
{"fragment": "COOH", "formula": "CHO2", "covered_by": "Me-amd*, 4 in the cell, or 2.4 a nm²", "abbreviations": {"Me-amd": "N,N'-dimethylacetamidinate, C4H9N2"}, "face": "Ru(10-15)", "about": "Part of a network of reactions for the thermal atomic layer deposition of Ru on itself. The slab was cut from the crystal at rev-vdW-DF2's lattice (a = 2.711, c = 4.276 Å), and is 7.2 Å thick, with its lowest 50% of atoms held. It has narrow (0001) terraces, between steps of both close-packed sorts. In rev-vdW-DF2's tests of this slab with Cl, CO and an adatom, a finer k-mesh than the energies' moved an energy of adsorption by up to 0.01 eV (0.6%), a wider cell (where the site was the same) by 0.01 eV (0.6%), and more held layers by 0.13 eV (7.0%), where the percentages are of those energies' mean size.", "method": "Plane-wave PAW DFT in our DFT code. rev-vdW-DF2 made the structures and vibrations, from starts that learned potentials proposed, and r²SCAN+rVV10, optB88-vdW and RPBE are single points on those structures. optB88-vdW is close kin to rev-vdW-DF2, so their agreement shows little. RPBE has no dispersion, so it binds large fragments too weakly, to the slab and to each other. A star marks what is adsorbed. Energies are electronic, with no zero-point energy unless they say so. PET-MAD ran with D3 dispersion. The slab is Ru100, with its lowest 50 atoms held, in a cell of 1.69 nm² by 25 Å, with a dipole correction. Its k-mesh is 2×2 shifted for structures and 2×2 shifted for energies, which are extrapolated from a Gaussian smearing of 0.2 eV. Each energy had a search for lower electronic states. rev-vdW-DF2's also tested for a magnet, and the other methods have spin only where it found one. In a bond or a structure the slab's atoms are marked (s) and the layer's (l), and z is from the slab's highest atom under the layer alone. Atoms count as bonded within 1.22 times the sum of their covalent radii plus 0.1 Å, and hollows of different stacking aren't told apart. Wavenumbers are with the slab held still, so by the reduced mass the stretch of a bond to one of its atoms is too low, by up to about half where that atom is much the lighter. The layer is held still too, so the stretch of a heavy atom's bond to one of its light atoms can be several times too low. The layer's copies are spectators, and whatever the equation names is added to them. Every structure has that same count, which stay whole on the slab but are arranged anew, and its energy is taken against the layer alone, as its own search arranged it, which needn't be the lowest way. What is added can squeeze the spectators into the rest of a small cell, which can cost more than on a wide face at this coverage. Only a metal atom that is added, bare or in a complex, may bond to spectators, and not if one of its ligands is their like. Any other bond to one counts as another species, and so as another step. Whether such a layer would form, or last at a process's temperature, isn't tested here.", "the_layer_alone_in_rev-vdW-DF2": {"copies_by_their_bonds": {"N to 1 Ru (×2)": 4}}, "known_errors": ["Against 9 binding energies of H, O and small molecules on Ru, Rh and Ir, derived from measurements, the mean absolute error was 0.33 eV (29% of the mean size) in rev-vdW-DF2, 0.49 (43%) in r²SCAN+rVV10, 0.33 (29%) in optB88-vdW and 0.29 (25%) in RPBE. In rev-vdW-DF2, all of them were too strong. RPBE's error is mostly that of NH₃ and two alkanes, which it binds too weakly or not at all. In rev-vdW-DF2, 7 differences between them of over 0.2 eV (0.61 on average) were 25% off, and 100% had the right sign. So rev-vdW-DF2 missed our pass mark (0.2 eV and 25%, with differences under 50% off and 85% right in sign). Trends between faces are barely tested. No measured case had a halogen, a precursor or a large ligand, or was on Mo or a compound.", "That check is of clean faces. Among spectators only two values were checked, water's binding among O on Ru and CO's barrier to burning among O on Rh (with 0.44 of a layer, against the measured 0.5), and the mean absolute error was 0.18 eV (20% of the mean size) in rev-vdW-DF2, 0.33 (37%) in r²SCAN+rVV10, 0.18 (21%) in optB88-vdW and 0.27 (30%) in RPBE. These are too few for a pass.", "A lower arrangement may exist. A fragment that is no step's reactant has seldom had such a start.", "Of 161 random states and tops on covered faces, a search twice as long from another seed found one lower by over 0.1 eV for 29 (18%), by 1.12 eV at most, and only a higher one for 25. It found one for 1 of the 2 that had none.", "In 14 random cases with no spin in the narrower cells, VASP's r²SCAN+rVV10 gave the saddles' heights over their two ends within 0.008 eV of this program's on average (1.0% of their mean size), and 0.04 eV at worst."], "search": "The learned potential PET-MAD relaxed 66 starts, and then 48 changes to the lowest. Some were set aside, as it broke up (1 start). Another learned potential relaxed the lowest again. DFT relaxed 4 of the proposed structures.", "reaction": "2 H2O(g) + CH4(g) → COOH* + 3.5 H2(g)", "its_energy_eV": {"covered": {"rev-vdW-DF2": 0.75, "r²SCAN+rVV10": 0.81, "optB88-vdW": 0.64, "RPBE": 1.99, "range": "1.35 eV, 129% of their mean size (0.17 eV without RPBE)", "signs": "agree"}, "clean": {"rev-vdW-DF2": 0.77, "r²SCAN+rVV10": 0.87, "optB88-vdW": 0.69, "RPBE": 1.49}}, "rise_from_the_clean_face_eV": {"rev-vdW-DF2": -0.02, "r²SCAN+rVV10": -0.06, "optB88-vdW": -0.06, "RPBE": 0.5, "range": "0.56 eV, 350% of their mean size (0.04 eV without RPBE)", "signs": "differ, but only by RPBE's"}, "in_rev-vdW-DF2": {"bonded": "O to 1 Ru; C to 1 Ru", "bonded_on_the_clean_face": "O to 1 Ru; C to 1 Ru", "bonds_to_the_slab_Å": {"O1–Ru(s)": [2.18], "C2–Ru(s)": [2.02]}, "own_bonds_Å": {"O1–C2": 1.27, "C2–O3": 1.35, "O3–H4": 0.99}, "bader_charge_e": -0.5, "bader_charges_e": {"O1": -1.13, "C2": 1.17, "O3": -1.11, "H4": 0.57}, "work_function_eV": {"the_layer_alone": 2.95, "with_it": 3.11}, "wavenumbers_cm-1": "81 155 165 273 336 477 644 697 1104 1198 1419 3384", "to_the_nearest_spectators_Å": ["O1–H(l) 2.13", "H4–N(l) 2.37", "O1–C(l) 3.11"], "structure_Å": "O1 0.00 0.00 1.62; C2 0.44 1.08 1.10; O3 0.88 1.99 1.99; H4 1.20 2.75 1.45; Ru(s) -0.81 -0.89 -0.20; Ru(s) 0.42 1.32 -0.90; H(l) -0.36 -1.95 2.41; N(l) 2.06 4.91 1.95; C(l) -3.00 0.21 2.40"}, "notes": ["Some of the clean face's values are from a cell of another width."], "run_times": ["a search for a fragment's layers with the learned potential PET-MAD (220 atoms): 7,335 s on 16 vCPUs (AMD EPYC).", "anneals by molecular dynamics, and relaxations with a learned potential, and not DFT (160 atoms): 135 s on one shared H100.", "relaxations with a learned potential, and not DFT, 2 runs (160 to 164 atoms): 3 s each on one shared H100.", "rev-vdW-DF2 relaxation of a slab in our DFT code, 8 runs (160 to 164 atoms): 544 to 1,115 s each on 16 vCPUs (AMD EPYC, Intel Xeon).", "rev-vdW-DF2 single point on a slab in our DFT code, with a search for lower electronic states, 3 runs (160 to 164 atoms): 194 to 1,224 s each on 16 vCPUs (AMD EPYC, Intel Xeon).", "a search for a fragment's poses with the learned potential PET-MAD (104 atoms): 789 s on 16 vCPUs (Intel Xeon).", "a search for a fragment's poses among spectators with the learned potential PET-MAD (164 atoms): 1,323 s on 16 vCPUs (Intel Xeon).", "r²SCAN+rVV10 single point on a slab in our DFT code, with a search for lower electronic states, 2 runs (160 to 164 atoms): 316 to 1,012 s each on 16 vCPUs (AMD EPYC, Intel Xeon).", "optB88-vdW single point on a slab in our DFT code, with a search for lower electronic states, 2 runs (160 to 164 atoms): 80 to 81 s each on 16 vCPUs (AMD EPYC).", "RPBE single point on a slab in our DFT code, with a search for lower electronic states, 2 runs (160 to 164 atoms): 51 to 67 s each on 16 vCPUs (AMD EPYC).", "rev-vdW-DF2 force constants of an adsorbate by finite differences in our DFT code (164 atoms): 1,553 s on 16 vCPUs (Intel Xeon)."]}